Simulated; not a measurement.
{"formula": "BiB3O6", "space_group": "C2", "property": "relaxed structure and ground state", "method": {"name": "PBE0", "program": "dft", "in_general": "The crystal is relaxed with density functional theory in a plane-wave PAW code, using PBE0, a hybrid functional with a quarter of exact exchange, with spin. DFT starts from a learned potential's guess (PET-MAD or PET-OMat) where that lies near the starting structure, and from the starting structure too where the guess goes far. A few collinear magnetic orders are tried wherever a moment survives, and the relaxation keeps the starting symmetry unless such an order lowers it. All this is at 0 K, for perfectly ordered crystals, without zero-point energy, spin–orbit coupling, a Hubbard U or long-range dispersion forces. Here r²SCAN relaxes each crystal first and searches its magnetic orders. PBE0 then relaxes it again on a coarser k-mesh, and its energy is corrected to the usual mesh by the change that r²SCAN shows between the two. In HSE06, where we tested it, that leaves an error of about 2 meV per atom in an insulator, and up to 20 in a metal. Where both functionals give a crystal no moments and a gap of over 0.15 eV, and r²SCAN shows that the coarser mesh displaces its structure, that is corrected in the same way.", "caveats": ["Spin–orbit coupling, which is left out, may narrow this gap. In our tests on 266 insulators with bismuth, pooled over methods from PBE and r²SCAN to hybrids and G₀W₀, it took 0.45 eV off the gap in the median, and up to 1.7."]}, "structure": {"cell": {"a": 6.911, "b": 5.385, "c": 6.595, "beta": 105.39}, "sites": [["Bi", "2a", 0, 0, 0], ["B", "2b", 0, 0.7536, 0.5], ["B", "4c", 0.25, 0.5872, 0.3059], ["O", "4c", 0.0941, 0.9171, 0.6823], ["O", "4c", 0.1532, 0.5972, 0.4561], ["O", "4c", 0.2112, 0.7197, 0.1229]], "relaxed_in": "PBE0", "starting_structure": "a measured one from the Crystallography Open Database", "before_relaxation": {"space_group": "C2", "cell": {"a": 7.116, "b": 4.993, "c": 6.508, "beta": 105.62}, "sites": [["Bi", "2a", 0, 0, 0], ["B", "2b", 0, 0.709, 0.5], ["B", "4c", 0.248, 0.556, 0.306], ["O", "4c", 0.092, 0.885, 0.684], ["O", "4c", 0.146, 0.541, 0.451], ["O", "4c", 0.208, 0.706, 0.124]]}}, "values": {"volume_Å3_per_atom": 11.83, "density_g_per_cm3": 4.74, "formation_energy_eV_per_atom": -2.213, "band_gap_eV": 6.16, "least_direct_gap_eV": 6.56, "magnetic_order": "none"}, "measured": ["Measured at an unlisted temperature: a = 7.116 Å, b = 4.993 Å, c = 6.508 Å and β = 105.62° (Acta Crystallographica C 40, 343, 1984; COD 2018871). The relaxed volume is 6.3% larger. In the measured cell, the relaxed fractional coordinates put every atom within 0.16 Å of its measured place."], "notes_on_the_results": {"notes": ["Relaxed BiB₃O₆: space group C2, 10 atoms in the primitive cell, 11.83 Å³ per atom, 4.74 g/cm³", "Neighbours: Bi has 6 O (2 at 2.11, 2 at 2.39 and 2 at 2.63 Å, the nearest two 88° apart). B1 has 4 O (2 at 1.44 and 2 at 1.49 Å). B2 has 3 O (1 at 1.33, 1 at 1.37 and 1 at 1.40 Å). O1 has 2 B at 1.40 and 1.49 Å (126° apart) and 1 Bi at 2.39 Å. O2 has 2 B at 1.33 and 1.44 Å (135° apart). O3 has 1 B at 1.37 Å and 2 Bi at 2.11 and 2.63 Å.", "Formation energy: −2.213 eV per atom, from rhombohedral Bi (space group R-3m), α-rhombohedral B (space group R-3m) and O₂ molecules.", "Magnetism: no moments.", "r²SCAN had relaxed the crystal to 11.37 Å³ per atom.", "Band gap (PBE0): 6.16 eV, indirect, from the zone-boundary point k = (1, 0, 0) to the zone-boundary point k = (0, 0, 0.5). The least direct gap is 6.56 eV, at the zone-boundary point k = (1, 0, 0). Spin–orbit coupling, which is left out, may narrow this gap. In our tests on 266 insulators with bismuth, pooled over methods from PBE and r²SCAN to hybrids and G₀W₀, it took 0.45 eV off the gap in the median, and up to 1.7. On this structure r²SCAN's gap is 4.56 eV, from a point near k = (0.96, 0, −0.25) to the zone-boundary point k = (0, 0, 0.5), and its least direct gap is 4.96 eV. Here k is in the reciprocal axes of the conventional cell."]}, "run_times": {"this_calculation": ["r²SCAN single point, 4 runs (10 atoms): from 5 s (30 k-points) to 16 s (360 k-points) on 4 vCPUs (AMD EPYC), summing to 45 s.", "r²SCAN relaxation (10 atoms, 96 k-points, 7 steps): 12 s on 4 vCPUs (AMD EPYC).", "PBE0 relaxation (10 atoms, 30 k-points, 8 steps): 21 s on 16 vCPUs (Intel Xeon).", "r²SCAN single point with band energies, 3 runs (10 atoms, 96 k-points): from 9 s (bands at 20 k-points) to 18 s (bands at 163 k-points) on 4 vCPUs (AMD EPYC), summing to 37 s.", "PBE0 single point with band energies (10 atoms, 48 k-points, bands at 3 k-points): 10 s on 16 vCPUs (AMD EPYC).", "Together these used 15 vCPU-minutes."]}}